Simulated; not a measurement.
{"formula": "TeI4", "space_group": "P-1", "property": "relaxed structure and formation energy", "method": {"name": "r²SCAN+rVV10", "program": "dft", "known_error": "On crystals of molecules or chains in our tests, it missed measured formation enthalpies by 0.07 eV per atom and volumes by 3% on average. Its competing phases and elements may have used any of our builds. Put on one zero, their energies agreed within 0.13 meV per atom in nine of ten, but about one magnetic run in fifty ended in another state."}, "notes": ["A learned potential took the relaxation's first steps, and DFT finished it. No distortion of lower symmetry was looked for, except any that an order of spins or orbitals brings, so the crystal may be unstable against one.", "The values with spin–orbit coupling rest on a further run, with no atom moved. All the others leave it out.", "The hull is built from a list of measured and predicted phases of these elements, in the same method. Most of those were relaxed by a learned potential and then loosely by DFT, which in a few left the potential's cell as it was.", "The cohesive energy is relative to free atoms, and not to free molecules.", "A label such as Te1 counts that element's sites, in the structure's order.", "Another structure of this formula may hold other molecules, as an isomer does, and then isn't a form of the same compound.", "With spin–orbit coupling a gap in r²SCAN+rVV10 is usually too narrow, so it needn't be nearer the real one than the gap without."], "caution": "Some of these results are doubtful; see the notes after them.", "structure": {"cell": {"a": 7.943, "b": 10.787, "c": 10.768, "alpha": 85.7, "beta": 71.47, "gamma": 71.84}, "sites": [["Te", "2i", -0.0013, 0.2173, 0.258], ["Te", "2i", 0.2819, 0.3592, 0.8511], ["I", "2i", 0.1237, 0.481, 0.6382], ["I", "2i", 0.1321, 0.6527, 0.9878], ["I", "2i", 0.1303, 0.1513, 0.4732], ["I", "2i", 0.1369, 0.9701, 0.1453], ["I", "2i", 0.3603, 0.1102, 0.7522], ["I", "2i", 0.3661, 0.7929, 0.619], ["I", "2i", 0.3876, 0.2651, 0.0916], ["I", "2i", 0.3749, 0.6059, 0.2768]], "relaxed_in": "r²SCAN+rVV10", "before_relaxation": {"source": "a calculated one from the Open Quantum Materials Database", "space_group": "P-1", "cell": {"a": 8.131, "b": 11.003, "c": 11.109, "alpha": 86.08, "beta": 71.54, "gamma": 72.64}, "sites": [["Te", "2i", 0.0008, 0.2186, 0.2536], ["Te", "2i", 0.2752, 0.3622, 0.8521], ["I", "2i", 0.1218, 0.4872, 0.647], ["I", "2i", 0.1278, 0.6507, 0.9851], ["I", "2i", 0.1313, 0.1611, 0.4638], ["I", "2i", 0.1397, 0.973, 0.1452], ["I", "2i", 0.3443, 0.1189, 0.7494], ["I", "2i", 0.3546, 0.8002, 0.627], ["I", "2i", 0.3796, 0.2662, 0.0858], ["I", "2i", 0.3839, 0.606, 0.2696]]}}, "values": {"formation_energy_eV_per_atom": -0.127, "energy_above_hull_meV_per_atom": 0, "cohesive_energy_eV_per_atom": 1.79, "band_gap_eV": 1.77, "gap_is_direct": false, "least_direct_gap_eV": 1.81, "density_g_per_cm3": 5.08, "volume_Å3_per_atom": 41.55, "magnetic_order": "none", "formation_energy_with_spin_orbit_eV_per_atom": -0.122, "band_gap_with_spin_orbit_eV": 1.44, "least_direct_gap_with_spin_orbit_eV": 1.46, "dimensions_of_bonding": 0, "is_polar": false, "nearest_neighbours_Å": {"Te–I": 2.76}, "neighbours": {"Te1": "6 I (3 at 2.76 to 2.81 and 3 at 3.21 to 3.27 Å)", "Te2": "6 I at 2.77 to 3.29 Å [TeI₆ octahedron, uneven bonds, angles 84 to 98°]", "I1 and I7": "2 Te at 2.98 to 3.27 Å (96 to 97° apart)", "I2": "3 Te (1 at 3.21, 1 at 3.23 and 1 at 3.29 Å)", "I3, I4, I5, I6 and I8": "1 Te at 2.76 to 2.81 Å"}, "lowest_mixture_of_other_formulas": [{"formula": "TeI3", "space_group": "Cm", "share_of_atoms": 0.8, "formation_energy_eV_per_atom": -0.057, "structure_is_from": "OQMD"}, {"formula": "I2", "share_of_atoms": 0.2}], "energy_above_that_mixture_meV_per_atom": -81}, "measured": ["Measured on TeI4 (orthorhombic, Pnma): density 5.05 g/cm³ (298 K).", "Measured on TeI4 (phase not stated): density 5.05 g/cm³ (288 K).", "Measured on TeI4 (phase not stated): formation enthalpy -45.18 kJ/mol (298.15 K, vapour pressure).", "Measured on TeI4 (phase not stated): formation enthalpy -42 kJ/mol (298 K, e.m.f. of galvanic cells).", "Measured on TeI4 (phase not stated): formation enthalpy -41.1 kJ/mol (298 K)."], "notes_on_the_results": {"notes": ["Through its 6 I, Te1 shares edges with 2 Te. Through its 6 I, Te2 shares edges with 3 Te.", "The strongest bonds, judged by their lengths, form separate Te₄I₁₆ groups, and the shortest contact between those is I–I at 3.79 Å.", "The formation energy is relative to trigonal Te and solid I₂.", "Another structure of this formula, one from the Materials Project in space group Pnma, lies 3 meV per atom below the crystal, which counts as a tie, and has nearly the same volume.", "No moments survive from a start with parallel spins.", "The band gap is indirect, from a point near k = (−0.06, 0.2, 0.2) to a point near k = (0, 0.11, 0). At their nearest, the two edges' k-points lie 0.16 Å⁻¹ apart. The least direct gap lies at Γ. Here k is in the reciprocal axes of the conventional cell.", "Its band edges weren't searched for again with spin–orbit coupling, so its gap with that may be too wide.", "In our tests on crystals of molecules, so narrow a gap in r²SCAN+rVV10 was typically 25 to 40% narrower than HSE06's, which may itself be too narrow."]}, "run_times": {"relaxation_and_ground_state": ["The learned potential PET-MAD, first guess at the structure, which DFT may not use (20 atoms): 21 s on 4 vCPUs (Intel Xeon).", "r²SCAN+rVV10 single point (20 atoms, 12 k-points, spin-polarised): 11 s on 16 vCPUs (AMD EPYC).", "r²SCAN+rVV10 single point (20 atoms, 12 k-points): 30 s on 4 vCPUs (Intel Xeon 6975P-C).", "r²SCAN+rVV10 relaxation (20 atoms, 12 k-points, 7 steps): 4 s on one H100 GPU.", "r²SCAN+rVV10 relaxation (20 atoms, 60 k-points, 2 steps): 31 s on 16 vCPUs (Intel Xeon).", "r²SCAN+rVV10 single point with band energies (20 atoms, 12 k-points, bands at 95 k-points): 42 s on 16 vCPUs (AMD EPYC).", "r²SCAN+rVV10 single point with band energies, 2 runs (20 atoms, 12 k-points): 33 s (bands at 30 k-points) and 40 s (bands at 37 k-points) on 4 vCPUs (AMD EPYC 9R45).", "r²SCAN+rVV10+SOC single point with band energies (20 atoms, 12 k-points, bands at 12 k-points): 4 s on one H100 GPU.", "Together these used 31 vCPU-minutes and 8 s of an H100."]}}